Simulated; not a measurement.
{"formula": "CaCrSi2O6", "space_group": "C2/c", "property": "magnetic ground state among collinear orders", "method": {"name": "r²SCAN+U (U = 1 eV on Cr)", "program": "dft", "known_error": "On oxides and halides with a U in our tests, it told rightly whether a magnet has a net moment or is an antiferromagnet in 158 of 184, missed measured ordered moments by 0.3 μB on average, and gave an order to 10 of 11 that really have none. Its competing phases and elements may have used any of our builds. Put on one zero, their energies agreed within 0.13 meV per atom in nine of ten, but about one magnetic run in fifty ended in another state."}, "notes": ["The moments are spins alone, and a site's is that within a sphere whose radius is about 0.4 of its atom's shortest bond.", "In our tests on oxides, the gap in r²SCAN with a U missed measured ones by 0.5 eV on average, and was about as often too wide as too narrow."], "caution": "Some of these results are doubtful; see the notes after them.", "structure": {"cell": {"a": 9.955, "b": 9.253, "c": 5.216, "beta": 106.08}, "sites": [["Ca", "4e", 0, 0.1978, 0.25], ["Cr", "4e", 0, 0.5946, 0.25], ["Si", "8f", 0.2145, 0.0925, 0.7749], ["O", "8f", 0.1171, 0.4044, 0.137], ["O", "8f", 0.1386, 0.2408, 0.6736], ["O", "8f", 0.1548, 0.0217, 0.0164]], "relaxed_in": "r²SCAN+U (U = 1 eV on Cr)", "starting_structure": "a calculated one from the Materials Project"}, "values": {"magnetic_order": "antiferromagnetic", "kind_of_order_is_decided_in_this_method": true, "net_moment_μB_per_formula_unit": 0.0, "site_moments_μB": {"Cr": [3.15, -3.15]}, "list_of_orders": [{"order": "the ground state's order (spins opposed in all of the Cr–Cr pairs at 3.17 Å, none at 5.69 Å and all at 6.80 Å)", "energy_meV_per_magnetic_atom": -19.7}, {"order": "spins opposed in all of the Cr–Cr pairs at 3.17 Å, half at 5.69 Å and half at 6.80 Å", "energy_meV_per_magnetic_atom": -19.3}, {"order": "spins opposed in all of the Cr–Cr pairs at 3.17 Å, all at 5.69 Å and none at 6.80 Å", "energy_meV_per_magnetic_atom": -19.0}, {"order": "spins opposed in half of the Cr–Cr pairs at 3.17 Å, none at 5.69 Å and half at 6.80 Å", "energy_meV_per_magnetic_atom": -10.0}, {"order": "parallel spins", "energy_meV_per_magnetic_atom": 0}]}, "ground_state": {"method": "r²SCAN+U", "program": "dft", "energy_above_hull_meV_per_atom": 77}, "notes_on_the_results": {"notes": ["By their coarse meshes of k-points, the list's energies can be several meV off.", "In a separate calculation of its elastic constants at 0 K, a strain lowered the structure's energy, so it came out mechanically unstable. These values are for it undistorted.", "The lowest calculated mixture of competing phases rests on the fitted energy of Cr, with which that metal's compounds are usually off by 0.1 eV for each of its atoms, and seldom by over 0.3. Alloys and other metal-rich compounds of Cr are left out in r²SCAN+U, and one of them might lower the mixture.", "Spins are opposed in all of the Cr–Cr pairs at 3.14 Å. The spins form alternating (1 0 −1) layers, 2.5 Å apart.", "This is the lowest state found from ten collinear starts. The list's distances and energies, per Cr, are from rougher runs with fewer k-points, on the structure relaxed from parallel spins. With the two compared states relaxed and with the full k-points, this state lies 22 meV per Cr below parallel spins. The list leaves out further states, from −9.8 up.", "The electrons with a U may settle in several states, and this is the lowest that a search found in this cell."]}}